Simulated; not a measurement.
{"material": "amorphous SiO₂/largely crystalline HfO₂ with an oxide layer of 75% Ta and 25% Dy", "family": "dipole layers between amorphous silica and largely crystalline hafnia", "design": {"dopant": "Dy", "codopant": "Ta", "share": 75}, "added_cations_1e14_per_cm2": {"Dy": 1.81, "Ta": 5.44}, "method": "Learned potentials made this structure. NEP89 quenched the two films, and PET-MAD relaxed them, and then, with every mass set to 25 u, melted the middle of the stack at 5000 K, held it at 3200 K for 4.5 ps, cooled it to 1400 K in 9 ps and then to 100 K, and relaxed it. r²SCAN in our DFT code at 500 eV (PAW, Γ point, dipole correction) then relaxed it for up to 12 steps, towards 0.12 eV/Å. Atoms tagged 0 stayed where the potentials put them, and those tagged 2 moved as one body. The undoped stacks' and crystalline oxides' values were calculated beforehand in our DFT code, with the same PAW files. A threshold shift is the vacuum step of a blank, which is the same stack with a layer of HfO₂, less this stack's. The learned potential is poor for open 4f shells, so it melted Y in place of Dy, and only the DFT relaxation tells the two apart. There Dy is trivalent, with its 4f electrons held in the core, so their levels are left out of the gap.", "check_against_measurements": "This method missed its check: for six elements, differences between mean shifts were 0.32 V off, where 0.25 was allowed and predicting no change gives 0.44. That supports a large change's direction, and not its size. The other quantities are unchecked. Measured with Dy alone, in other stacks: about −0.25 V from a 1 nm cap, of which an unknown share reached the interface (Van Elshocht et al., Journal of Vacuum Science and Technology B 27, 209, 2009).", "limits": "There is no silicon channel, gate metal or fixed charge, and the layer was put at the interface by hand. The potentials have no explicit long-range electrostatics. PET-MAD's energies favour large dipoles more than r²SCAN's do, so it probably exaggerates differences between layers. The slab's free faces can set its gap. The melt's height is fixed by an assumed volume for each oxide, which the added thickness mostly repeats.", "note": "This is one small glass. Its step scatters from glass to glass by 0.6 to 1.2 V, depending on the layer, so only the mean of many is a prediction. A state's shares are as our DFT code divides it among the atoms, and another division would give other shares.", "caution": "Some of these results are doubtful; see the notes after them.", "zero_of_the_shifts": "The blank only adds HfO₂ to HfO₂, which should shift nothing, yet its vacuum step lies 0.26 ± 0.05 V from that of the stack with no layer, for an unknown cause. So the zero of these shifts is unsure by about that much, and those from the blank were mostly more negative than the measured ones. This layer's mean shift is negative from the blank and positive from the stack with no layer, so the calculation doesn't show which way it moves a threshold.", "threshold_shift_of_all_cells_V": {"mean": -0.129, "standard_error": 0.079, "cells": 127, "mean_from_the_stack_with_no_layer": 0.136}, "r2SCAN": {"vacuum_step_hafnia_less_silica_eV": -1.999, "slab_gap_eV": 3.676, "highest_filled_state_shares": {"O": 0.96, "Si": 0.02, "Hf": 0.02, "Dy": 0.0, "Ta": 0.01}, "lowest_empty_state_shares": {"O": 0.32, "Si": 0.01, "Hf": 0.06, "Dy": 0.0, "Ta": 0.61}, "threshold_shift_V": 0.945, "largest_force_left_eV_per_angstrom": 0.225, "dopants": {"Dy": {"effective_coordination_number": 4.98, "oxygen_bond_angstrom": 2.278, "share_of_its_oxygens_on_Si": 0.55, "share_of_its_oxygens_on_Hf": 0.45}, "Ta": {"effective_coordination_number": 4.97, "oxygen_bond_angstrom": 1.949, "share_of_its_oxygens_on_Si": 0.07, "share_of_its_oxygens_on_Hf": 0.81}}, "Si_O_Si_bridges": 43, "oxygens_on_one_Si": 11, "O_O_bonds": 0}, "structure_from_the_learned_potentials": {"cell_angstrom": [10.5, 10.5, 30.0], "elements": "O Si O O O Si Si Si Si O O Si O O Si O O Si O O O Si O O O O O Si Si Si O O O O O Si O Si O Si O O O Si Si O O O Si Si O O Si O Si O O O O O O Si O O Si O O O O O O Si Hf O O Hf O Hf O Hf O O Hf O Hf O O O O O Hf Hf Hf O O Hf O O O Hf O Hf O Hf O O O O Hf Hf Hf Hf O Hf O O O Hf O O O O O Hf O Hf O O O O Hf O O O O Hf O O O O O Hf O O O Dy Ta Ta O O Ta O O O O Ta O O O O O O O Dy O Ta O O O Ta", "tags": "00010110100001111010110111100011010001011100000110011110100001100101011122221121112222111111222122112222111122111222211221212211111221112122221111111111111111111111111111", "positions_angstrom": [[9.705, 2.914, 5.468], [5.353, 4.503, 6.879], [2.316, 9.972, 5.992], [7.281, 3.139, 10.776], [0.91, 6.389, 7.808], [0.763, 5.868, 16.475], [5.333, 10.426, 11.802], [0.956, 6.766, 6.209], [4.182, 4.867, 9.859], [6.154, 0.969, 8.074], [7.594, 1.298, 5.906], [10.492, 2.656, 8.618], [0.578, 3.699, 7.522], [7.093, 7.603, 10.924], [5.719, 2.654, 10.914], [4.085, 6.256, 10.771], [2.148, 10.155, 10.528], [9.18, 1.547, 6.244], [5.365, 10.036, 10.227], [6.654, 5.392, 6.499], [2.584, 4.767, 9.4], [2.238, 9.587, 12.12], [1.204, 1.643, 8.996], [0.66, 8.908, 12.182], [1.814, 5.948, 17.722], [5.843, 1.484, 12.062], [4.185, 0.576, 15.602], [7.882, 5.614, 7.505], [3.874, 9.891, 6.529], [2.011, 6.292, 8.994], [1.643, 7.064, 10.333], [8.687, 5.642, 10.615], [5.508, 2.968, 6.362], [1.997, 5.726, 12.534], [10.183, 0.298, 5.895], [0.75, 9.684, 6.458], [4.953, 0.424, 5.826], [8.253, 7.09, 9.894], [9.308, 1.839, 7.843], [2.736, 6.776, 11.545], [10.12, 0.009, 10.359], [4.836, 3.99, 11.081], [0.666, 5.363, 5.386], [6.073, 1.426, 6.508], [3.725, 6.947, 6.691], [9.153, 5.271, 6.66], [5.13, 4.514, 8.5], [3.087, 8.184, 12.245], [10.423, 1.905, 14.779], [10.303, 4.247, 6.201], [4.221, 5.457, 6.234], [9.804, 3.364, 9.909], [0.985, 0.09, 9.466], [8.604, 9.253, 12.258], [8.378, 4.128, 10.098], [3.804, 10.355, 8.093], [10.024, 0.385, 14.772], [2.442, 7.147, 5.755], [4.506, 8.368, 6.454], [0.769, 9.697, 8.091], [0.193, 8.203, 5.992], [7.314, 8.258, 12.443], [8.076, 3.487, 18.65], [7.91, 7.113, 8.155], [4.909, 0.551, 9.043], [3.806, 0.109, 12.333], [7.689, 4.542, 8.726], [4.717, 1.966, 9.791], [3.37, 6.848, 8.288], [2.591, 2.829, 12.807], [9.528, 8.047, 10.112], [9.858, 9.172, 11.256], [0.85, 6.603, 24.176], [0.842, 2.601, 22.607], [0.85, 5.126, 22.792], [4.348, 1.349, 24.188], [9.548, 8.836, 20.911], [4.724, 7.239, 16.933], [2.6, 5.452, 24.608], [0.881, 2.352, 20.557], [1.575, 2.068, 15.133], [0.499, 9.015, 18.878], [6.098, 4.012, 23.082], [6.1, 0.201, 24.614], [0.846, 1.346, 24.187], [7.846, 10.379, 22.793], [6.539, 3.931, 20.828], [2.631, 9.012, 20.994], [2.224, 3.995, 20.893], [9.516, 1.029, 20.814], [4.343, 1.841, 20.29], [4.319, 8.001, 20.432], [7.848, 6.602, 24.178], [4.345, 7.85, 22.6], [0.848, 10.381, 22.786], [9.683, 4.907, 19.151], [2.597, 2.643, 24.562], [7.843, 2.602, 22.602], [2.515, 1.314, 20.783], [3.306, 1.384, 13.934], [6.101, 7.892, 24.555], [7.847, 1.35, 24.186], [4.349, 10.377, 22.799], [2.598, 4.01, 23.086], [0.969, 3.633, 18.808], [1.857, 0.155, 16.902], [0.49, 1.165, 18.838], [0.237, 7.188, 15.675], [6.098, 9.264, 23.083], [9.597, 9.267, 23.072], [1.401, 4.142, 13.524], [1.33, 2.126, 17.25], [8.447, 0.852, 18.247], [4.349, 6.597, 24.183], [2.592, 7.895, 24.553], [9.59, 2.646, 24.564], [7.844, 7.852, 22.593], [1.032, 7.879, 20.457], [9.603, 3.678, 20.872], [9.599, 5.457, 24.606], [4.347, 5.126, 22.792], [5.817, 6.611, 20.225], [9.598, 7.897, 24.543], [6.211, 4.966, 19.092], [4.345, 2.598, 22.603], [2.597, 9.263, 23.078], [4.118, 8.5, 18.529], [8.018, 9.06, 18.864], [0.261, 6.146, 20.115], [9.924, 2.452, 16.352], [7.593, 7.796, 20.448], [9.599, 0.202, 24.604], [6.098, 5.45, 24.606], [1.984, 10.289, 13.652], [4.33, 3.723, 19.575], [7.818, 2.354, 20.53], [2.594, 0.2, 24.607], [8.067, 6.035, 19.518], [7.848, 5.129, 22.79], [0.85, 7.851, 22.589], [6.095, 2.643, 24.557], [9.596, 4.014, 23.087], [6.244, 1.235, 20.442], [2.953, 3.394, 17.324], [5.745, 9.283, 16.847], [8.237, 6.599, 15.644], [3.721, 10.112, 17.101], [4.423, 4.038, 16.283], [6.073, 9.309, 12.675], [9.821, 5.386, 17.162], [7.904, 2.846, 16.747], [4.095, 0.838, 18.543], [7.916, 4.176, 15.557], [6.618, 6.563, 17.146], [6.01, 3.584, 17.279], [2.701, 4.873, 19.195], [10.198, 3.023, 13.647], [3.212, 8.472, 16.132], [7.231, 1.2, 16.083], [4.349, 5.749, 15.579], [2.825, 6.522, 20.195], [6.06, 9.008, 20.964], [4.383, 3.02, 14.804], [0.898, 9.262, 15.263], [8.521, 8.898, 16.144], [9.657, 10.256, 19.368], [7.522, 7.276, 13.701], [4.368, 5.613, 18.18], [1.346, 4.796, 15.404], [7.455, 9.997, 17.072]]}, "structure_after_r2SCAN": {"cell_angstrom": [10.5, 10.5, 30.0], "elements": "O Si O O O Si Si Si Si O O Si O O Si O O Si O O O Si O O O O O Si Si Si O O O O O Si O Si O Si O O O Si Si O O O Si Si O O Si O Si O O O O O O Si O O Si O O O O O O Si Hf O O Hf O Hf O Hf O O Hf O Hf O O O O O Hf Hf Hf O O Hf O O O Hf O Hf O Hf O O O O Hf Hf Hf Hf O Hf O O O Hf O O O O O Hf O Hf O O O O Hf O O O O Hf O O O O O Hf O O O Dy Ta Ta O O Ta O O O O Ta O O O O O O O Dy O Ta O O O Ta", "tags": "00010110100001111010110111100011010001011100000110011110100001100101011122221121112222111111222122112222111122111222211221212211111221112122221111111111111111111111111111", "positions_angstrom": [[9.705, 2.914, 5.468], [5.353, 4.503, 6.879], [2.316, 9.972, 5.992], [7.257, 3.148, 10.767], [0.91, 6.389, 7.808], [0.277, 6.16, 16.012], [5.29, 10.515, 11.795], [0.956, 6.766, 6.209], [4.188, 4.91, 9.84], [6.154, 0.969, 8.074], [7.594, 1.298, 5.906], [10.492, 2.656, 8.618], [0.578, 3.699, 7.522], [7.023, 7.732, 10.723], [5.691, 2.704, 10.883], [4.152, 6.324, 10.718], [2.124, 10.108, 10.452], [9.18, 1.547, 6.244], [5.388, 10.08, 10.24], [6.654, 5.392, 6.499], [2.584, 4.786, 9.425], [2.204, 9.612, 12.024], [1.204, 1.643, 8.996], [0.628, 8.854, 12.189], [1.286, 6.4, 17.262], [5.717, 1.589, 12.096], [3.836, 1.187, 15.295], [7.882, 5.614, 7.505], [3.874, 9.891, 6.529], [2.011, 6.292, 8.994], [1.682, 7.112, 10.313], [8.614, 5.679, 10.623], [5.508, 2.968, 6.362], [2.109, 5.794, 12.48], [10.183, 0.298, 5.895], [0.75, 9.684, 6.458], [4.953, 0.424, 5.826], [8.238, 7.109, 9.839], [9.308, 1.839, 7.843], [2.81, 6.848, 11.498], [10.107, -0.007, 10.364], [4.8, 4.023, 11.075], [0.666, 5.363, 5.386], [6.073, 1.426, 6.508], [3.725, 6.947, 6.691], [9.153, 5.271, 6.66], [5.13, 4.514, 8.5], [3.103, 8.254, 12.221], [9.969, 2.225, 14.208], [10.303, 4.247, 6.201], [4.221, 5.457, 6.234], [9.794, 3.392, 9.892], [0.954, 0.095, 9.441], [8.592, 9.178, 12.229], [8.366, 4.148, 10.111], [3.804, 10.355, 8.093], [9.616, 0.694, 14.157], [2.442, 7.147, 5.755], [4.506, 8.368, 6.454], [0.769, 9.697, 8.091], [0.193, 8.203, 5.992], [7.204, 8.307, 12.256], [7.483, 3.929, 18.088], [7.91, 7.113, 8.155], [4.909, 0.551, 9.043], [3.746, 0.124, 12.256], [7.689, 4.542, 8.726], [4.701, 1.976, 9.778], [3.37, 6.848, 8.288], [2.14, 2.762, 12.165], [9.546, 8.017, 10.079], [9.846, 9.131, 11.223], [0.303, 7.064, 23.62], [0.295, 3.062, 22.052], [0.303, 5.587, 22.236], [3.801, 1.81, 23.632], [9.007, 9.302, 20.356], [4.206, 7.702, 16.371], [2.053, 5.913, 24.052], [0.33, 2.766, 20.005], [1.121, 2.366, 14.628], [-0.063, 9.469, 18.308], [5.55, 4.473, 22.526], [5.553, 0.662, 24.059], [0.299, 1.807, 23.632], [7.299, 10.84, 22.238], [6.023, 4.398, 20.284], [2.082, 9.465, 20.436], [1.701, 4.413, 20.372], [8.959, 1.466, 20.265], [3.819, 2.332, 19.821], [3.774, 8.442, 19.893], [7.302, 7.063, 23.623], [3.798, 8.31, 22.045], [0.301, 10.842, 22.231], [9.125, 5.34, 18.694], [2.05, 3.104, 24.006], [7.296, 3.063, 22.046], [1.967, 1.759, 20.2], [2.996, 1.637, 13.482], [5.554, 8.353, 24.0], [7.3, 1.811, 23.63], [3.802, 10.838, 22.243], [2.051, 4.471, 22.53], [0.418, 4.086, 18.307], [1.41, 0.653, 16.47], [-0.122, 1.645, 18.255], [-0.227, 7.447, 15.175], [5.551, 9.725, 22.528], [9.05, 9.728, 22.516], [1.324, 4.183, 13.225], [0.789, 2.625, 16.696], [7.846, 1.293, 17.681], [3.802, 7.058, 23.627], [2.045, 8.356, 23.997], [9.044, 3.107, 24.008], [7.297, 8.313, 22.038], [0.485, 8.34, 19.886], [9.051, 4.104, 20.347], [9.052, 5.918, 24.05], [3.8, 5.587, 22.237], [5.263, 7.063, 19.644], [9.052, 8.358, 23.987], [5.661, 5.446, 18.494], [3.798, 3.059, 22.047], [2.05, 9.724, 22.522], [3.611, 8.929, 17.986], [7.476, 9.498, 18.303], [-0.296, 6.601, 19.62], [9.39, 2.756, 15.761], [7.046, 8.252, 19.894], [9.052, 0.663, 24.048], [5.551, 5.911, 24.051], [1.758, 10.55, 13.354], [3.849, 4.217, 19.089], [7.248, 2.814, 19.983], [2.046, 0.661, 24.051], [7.535, 6.494, 18.998], [7.301, 5.59, 22.235], [0.303, 8.312, 22.034], [5.548, 3.104, 24.001], [9.049, 4.475, 22.531], [5.69, 1.688, 20.038], [2.464, 3.797, 16.967], [5.273, 9.638, 16.262], [7.82, 6.866, 15.353], [3.225, 10.599, 16.664], [3.795, 4.548, 15.786], [6.073, 9.424, 12.644], [9.327, 5.706, 16.704], [7.375, 3.198, 16.193], [3.695, 1.213, 18.147], [7.452, 4.534, 15.033], [6.07, 6.876, 16.746], [5.415, 3.939, 16.584], [2.174, 5.285, 18.682], [9.9, 3.394, 13.114], [2.701, 8.969, 15.624], [6.773, 1.554, 15.443], [3.835, 6.242, 15.03], [2.299, 6.967, 19.65], [5.514, 9.452, 20.414], [3.33, 3.653, 14.243], [0.419, 9.537, 14.752], [8.078, 9.256, 15.615], [9.093, 10.714, 18.804], [7.216, 7.199, 13.392], [3.801, 6.006, 17.565], [0.876, 4.941, 15.144], [6.968, 10.378, 16.46]]}, "notes_on_the_results": {"known_limit": "Where our DFT code holds a lanthanide's 4f shell in the core, it uses pslibrary's PAW files with an added f projector. That projector was set by agreement with VASP, so a repeat in VASP isn't wholly independent. "}, "run_times": ["melt and quench of 2 cells with the learned potential PET-MAD, 64 runs (170 atoms): 2,599 to 6,915 s each on 4 vCPUs (AMD EPYC, Intel Xeon).", "r²SCAN relaxation in our DFT code, 128 runs (170 atoms): 125 to 1,267 s each on 16 vCPUs (AMD EPYC, Intel Xeon).", "HSE06 single point in our DFT code, 4 runs (170 atoms): 543 to 1,200 s each on 16 vCPUs (AMD EPYC, Intel Xeon)."]}